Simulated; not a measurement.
{"material": "amorphous Al₆₄Zr₃₀Hf₆ oxide", "family": "optical oxide films and glasses", "design": {"base": "Al", "second": "Zr", "second_percent": 30, "third": "Hf", "third_percent": 6, "fourth": null, "fourth_percent": 0}, "nominal_atomic_percent": {"Al": 23.88, "Hf": 2.24, "O": 62.69, "Zr": 11.19}, "method": "One cell of this glass, which learned potentials quenched from the melt and DFT then relaxed. One cell's values scatter about the glass's. Springs kept the hot anions from pairing. So fast a quench leaves more disorder than a real glass has, and the composition may really crystallise or unmix. VASP then calculated the cells in r²SCAN+rVV10 at one k-point, without spin. A cell counts as relaxed if no force is over 0.15 eV/Å. A learned potential proposes how the ions follow a strain or a field, and directions in which it slides are pinned. That can leave one cell's modulus a fifth too high. The moduli are Voigt's averages, an upper bound. Neighbours are counted within 1.32 times the cation's usual distance to its three nearest anions, and their means are over the cations. The mean bond length averages each kind of bond's median. The formation energy is from the elements' crystals and molecules, whose runs had their own cutoff and k-meshes, with no correction. The electrons' responses are plain r²SCAN's. The spectrum is of independent electrons on a finer mesh, with the empty bands raised by HSE06's shift. Tauc's line is fitted where α is 30,000 to 200,000 per cm, and no gap is given where it ends well below the cells' lowest transitions. The index is at 633 nm, from ε∞ in a finite field, with that spectrum's dispersion.", "check_against_measurements": {"summary": "Against measurements on dense films and bulk glasses of oxides and oxynitrides, this method's mean error, and its root-mean-square error in a change, were: density 1% low and 5% (45 cases); Young's modulus 18% low and 21% (29 cases); index 1% high and 3% (34 cases); dielectric constant κ 3% low and 37% (76 cases); Tauc gap 13% low and 23% (31 cases, and 1 with no value). Over amorphous materials of all sorts, they were 1% high and 2% for 50 bond lengths, and 1% high and 13% for 53 coordination numbers. No formation energy or thermal conductivity was compared.", "properties": {"density": {"bar": "met", "least_change_taken_as_resolved": "12%"}, "Young's modulus": {"bar": "missed, with an error in a change of 21% (23% among films), against a bar of 11% and 64% for predicting no change", "least_change_taken_as_resolved": "26%"}, "refractive index": {"bar": "missed, with an error in a change of 4.1% among films, against a bar of 3.5% and 19% for predicting no change", "least_change_taken_as_resolved": "7%"}, "dielectric constant κ": {"bar": "missed, with an error in a change of 37% (45% among films), against a bar of 15% and 90% for predicting no change", "least_change_taken_as_resolved": "57%"}, "Tauc gap": {"bar": "missed, with an error in a change of 23%, against a bar of 9% and 39% for predicting no change", "least_change_taken_as_resolved": "26%"}, "mean bond length": {"bar": "missed, with an error in a change of 2.7% among films, against a bar of 2% and 22% for predicting no change", "least_change_taken_as_resolved": "4%"}, "mean coordination number": {"bar": "missed, with an error in a change of 13% (15% among films), against a bar of 10% and 69% for predicting no change", "least_change_taken_as_resolved": "17%"}}}, "known_limit": "In the comparison with measurements, five of nine films with much La or Zr had a calculated κ of 1.6 to 1.8 times the measured one, though two of LaLuO₃ had a third too little. So a rise in κ that comes from adding either may not be real.", "atoms_in_the_cell": {"Al": 24, "Hf": 2, "O": 62, "Zr": 11}, "density_g_per_cm3": 4.22, "youngs_modulus_gpa": 154.966, "mean_coordination": 5.243, "mean_bond_length_angstrom": 1.951, "formation_energy_ev_per_atom": -3.384, "bulk_modulus_gpa": 110.282, "shear_modulus_gpa": 61.212, "failures": [], "structure_from_the_learned_potential": {"cubic_cell_side_angstrom": 10.58, "positions_angstrom": {"Al": [[8.287, 8.769, 0.94], [8.797, 5.823, 6.762], [3.554, 9.825, 9.929], [10.259, 5.082, 4.587], [7.806, 1.213, 1.578], [7.59, 3.467, 5.718], [6.458, 3.711, 8.263], [5.84, 2.924, 3.102], [1.35, 0.773, 8.032], [4.361, 0.676, 3.937], [0.109, 2.416, 2.682], [6.462, 7.707, 6.35], [1.633, 5.928, 10.146], [1.952, 6.835, 3.705], [8.745, 1.598, 8.986], [7.434, 6.434, 9.219], [9.383, 0.615, 4.273], [0.728, 8.23, 10.554], [6.679, 9.798, 3.507], [10.359, 0.359, 0.203], [7.377, 3.959, 0.383], [5.729, 8.389, 9.444], [4.008, 5.658, 1.522], [9.83, 4.334, 9.227]], "Hf": [[9.477, 5.689, 1.922], [2.854, 3.667, 8.88]], "O": [[3.567, 0.328, 5.497], [8.042, 10.041, 4.689], [6.787, 3.923, 4.219], [8.192, 7.438, 6.178], [9.057, 1.47, 2.759], [6.572, 5.032, 9.753], [6.555, 2.433, 6.818], [2.033, 9.301, 0.411], [9.013, 5.852, 8.576], [4.965, 4.544, 2.535], [0.643, 0.554, 6.442], [4.12, 0.099, 0.825], [3.242, 5.335, 10.528], [2.671, 6.125, 5.149], [9.638, 2.964, 8.113], [8.987, 7.703, 2.109], [8.724, 1.799, 5.54], [5.897, 9.394, 6.205], [9.188, 4.299, 0.285], [4.134, 2.283, 3.099], [4.95, 9.644, 3.356], [9.873, 9.225, 0.203], [7.402, 2.781, 9.443], [6.165, 1.123, 3.977], [4.186, 3.879, 5.361], [8.737, 1.056, 0.128], [3.856, 7.498, 7.179], [0.433, 1.534, 4.261], [1.115, 3.979, 5.079], [4.332, 8.249, 10.501], [0.702, 1.247, 1.357], [6.772, 2.641, 1.556], [5.029, 9.83, 8.717], [2.629, 10.273, 8.458], [1.801, 2.465, 7.627], [4.853, 7.077, 2.184], [7.023, 8.017, 3.69], [7.305, 7.937, 10.29], [0.498, 6.616, 0.744], [4.71, 3.993, 8.124], [2.744, 0.229, 3.058], [2.583, 5.658, 2.584], [8.537, 5.93, 3.977], [10.498, 6.329, 6.193], [3.083, 2.29, 10.235], [7.379, 10.059, 1.824], [7.151, 4.843, 6.982], [10.036, 4.077, 3.011], [2.578, 5.293, 7.603], [0.044, 0.778, 9.143], [9.24, 4.245, 5.828], [1.801, 3.085, 2.499], [10.338, 9.588, 4.073], [8.082, 0.319, 7.973], [7.456, 5.355, 1.673], [0.227, 6.551, 3.638], [1.313, 7.361, 9.061], [2.297, 8.459, 3.355], [0.968, 4.473, 9.48], [6.319, 7.301, 8.121], [5.658, 6.488, 5.337], [1.949, 8.823, 6.125]], "Zr": [[1.594, 10.212, 4.648], [3.74, 8.9, 1.956], [0.146, 2.585, 6.221], [7.133, 0.564, 6.36], [1.689, 6.981, 6.973], [2.867, 4.08, 3.921], [6.433, 5.981, 3.384], [3.893, 9.47, 6.946], [4.387, 5.404, 6.554], [9.01, 7.948, 4.238], [2.768, 1.598, 1.473]]}}, "structure_relaxed_by_dft": {"cubic_cell_side_angstrom": 10.569, "positions_angstrom": {"Al": [[8.275, 8.758, 0.945], [8.789, 5.822, 6.76], [3.554, 9.836, 9.914], [10.241, 5.081, 4.581], [7.799, 1.21, 1.579], [7.583, 3.461, 5.721], [6.455, 3.705, 8.263], [5.84, 2.921, 3.102], [1.34, 0.766, 8.013], [4.353, 0.678, 3.929], [0.107, 2.421, 2.676], [6.451, 7.693, 6.342], [1.642, 5.918, 10.128], [1.95, 6.835, 3.692], [8.742, 1.592, 8.98], [7.428, 6.43, 9.223], [9.373, 0.621, 4.276], [0.729, 8.231, 10.54], [6.669, 9.788, 3.517], [10.355, 0.354, 0.203], [7.371, 3.951, 0.389], [5.713, 8.375, 9.431], [4.021, 5.653, 1.506], [9.817, 4.325, 9.221]], "Hf": [[9.474, 5.684, 1.918], [2.846, 3.65, 8.867]], "O": [[3.562, 0.339, 5.492], [8.038, 10.028, 4.698], [6.78, 3.916, 4.221], [8.178, 7.428, 6.174], [9.044, 1.477, 2.764], [6.565, 5.026, 9.748], [6.554, 2.431, 6.824], [2.022, 9.326, 0.405], [9.008, 5.847, 8.577], [4.957, 4.543, 2.545], [0.625, 0.542, 6.428], [4.138, 0.098, 0.832], [3.245, 5.304, 10.514], [2.665, 6.122, 5.138], [9.624, 2.961, 8.106], [8.973, 7.687, 2.11], [8.709, 1.801, 5.538], [5.889, 9.372, 6.19], [9.183, 4.289, 0.291], [4.14, 2.28, 3.086], [4.94, 9.629, 3.362], [9.856, 9.214, 0.207], [7.394, 2.771, 9.44], [6.162, 1.116, 3.981], [4.177, 3.868, 5.36], [8.737, 1.061, 0.135], [3.859, 7.489, 7.165], [0.433, 1.541, 4.255], [1.114, 3.984, 5.07], [4.307, 8.237, 10.48], [0.694, 1.258, 1.357], [6.766, 2.639, 1.556], [5.027, 9.825, 8.706], [2.625, 10.26, 8.44], [1.794, 2.458, 7.601], [4.861, 7.073, 2.176], [7.013, 8.011, 3.7], [7.283, 7.931, 10.289], [0.505, 6.611, 0.738], [4.704, 3.976, 8.123], [2.741, 0.24, 3.052], [2.593, 5.669, 2.565], [8.533, 5.922, 3.977], [10.483, 6.331, 6.174], [3.05, 2.235, 10.189], [7.378, 10.047, 1.836], [7.148, 4.838, 6.984], [10.02, 4.072, 3.009], [2.572, 5.289, 7.606], [0.046, 0.781, 9.135], [9.232, 4.242, 5.828], [1.803, 3.09, 2.495], [10.321, 9.586, 4.053], [8.081, 0.31, 7.965], [7.448, 5.346, 1.672], [0.23, 6.54, 3.623], [1.323, 7.357, 9.051], [2.291, 8.457, 3.338], [0.966, 4.464, 9.469], [6.317, 7.292, 8.114], [5.652, 6.472, 5.335], [1.95, 8.814, 6.113]], "Zr": [[1.587, 10.197, 4.636], [3.744, 8.887, 1.947], [0.149, 2.588, 6.203], [7.118, 0.559, 6.36], [1.686, 6.977, 6.965], [2.874, 4.088, 3.904], [6.429, 5.978, 3.384], [3.89, 9.466, 6.932], [4.383, 5.391, 6.556], [9.003, 7.947, 4.244], [2.761, 1.592, 1.466]]}}, "run_times": ["melt and quench on the learned potential PET-MAD-S 1.6 (with VASP's single points, to correct its pressure), 5 runs (99 to 102 atoms): 4,754 to 8,973 s each on 4 vCPUs (AMD EPYC, Intel Xeon).", "r²SCAN+rVV10 relaxation in VASP, 6 runs (99 to 102 atoms): 243 to 567 s each on 16 vCPUs (AMD EPYC, Intel Xeon).", "r²SCAN response to a field in VASP, 4 runs (99 to 102 atoms): 1,210 to 1,593 s each on 16 vCPUs (AMD EPYC).", "r²SCAN+rVV10 force constants in VASP, 4 runs (99 to 102 atoms): 518 to 716 s each on 16 vCPUs (AMD EPYC).", "r²SCAN+rVV10 elastic constants in VASP, 6 runs (99 to 102 atoms): 618 to 1,150 s each on 16 vCPUs (AMD EPYC, Intel Xeon).", "HSE06 levels in VASP, 4 runs (99 to 102 atoms): 132 to 271 s each on 16 vCPUs (AMD EPYC, Intel Xeon).", "r²SCAN optical spectrum in VASP, 4 runs (99 to 102 atoms): 472 to 693 s each on 16 vCPUs (AMD EPYC).", "melt and quench on the learned potential PET-MAD-S 1.6 (102 atoms): 4,996 s on 4 vCPUs (AMD EPYC)."]}